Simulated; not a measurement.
{"film": "amorphous In–Ga–Zn oxide (In:Ga:Zn = 1:1:2)", "defect": "one H in an oxygen vacancy", "method": "Plane-wave PAW DFT in VASP 6.6.1, with the potentials In_d, Ga_d_GW, Zn, O and H, at 450 eV, in a periodic amorphous cell of about 72 metal atoms, made self-consistent at the one k-point (¼, ¼, ¼). Each run begins with a rough one in PBEsol, which in a charged cell gives a BRMIX warning, as it starts from neutral atoms. Every run is a single point at a structure that r²SCAN relaxed in our DFT code, in a cell that a learned potential had quenched. A defect's structure is a minimum from a search about one site. It needn't be the lowest there, nor its charge the stable one. The cell has one defect for about 100 O, and a uniform background cancels any charge. Its O are matched to the perfect film's by the least movement, which also names any vacant site, and a distance from the defect is from the nearest of that site and its H. r²SCAN and LAK are meta-GGAs, and HSE06 is a screened hybrid. A shift is a core electron's binding energy, as XPS sees it, less its element's mean in the perfect cell. An initial-state shift has no hole, and is that of the depth of r²SCAN's 1s level, for the metals too. A shift with the hole comes from the cost in total energy of taking an electron from one atom's O 1s, In 3d, Ga 2p or Zn 2p shell and out of the cell, while the valence electrons relax, without spin, and the atoms and the other core electrons are held. That cost less the 1s level's depth is set against its mean over eight O, or two atoms of that metal, drawn at random from the perfect cell, and the difference is added to the initial-state shift. A defect's cell is aligned with the perfect one on the levels of the half of the atoms that lie furthest from the defect. The atoms described are any hydroxyl's O, the nearest metal to any H on metal and, where electrons are trapped, the nearby metal or pair of metals whose spheres gain most s electrons in r²SCAN. Beside an H, those must also match the metals that hold the electrons in our DFT code. If that leaves no O or no metal, the most changed one is added, which is that within 4 Å whose 1s level the defect moves most, up or down. In, Ga and Zn count as bonded to O within 2.65, 2.35 and 2.5 Å, and to H within 2.45, 2.2 and 2.25, and H to O within 1.3.", "film's_making": "The film is modelled by 8 cubic, periodic and stoichiometric cells of 162 atoms, with no surface and no hydrogen of their own. A learned potential cooled each from a melt, at 30 K/ps from 1,900 to 700 K, at no pressure. Most compositions were cooled more slowly, but those like this one then tend to crystallise. r²SCAN relaxed the cells to zero pressure, though a cube keeps a shear stress of about 1 GPa, and aged them: it put a vacancy (neutral, and +2) or a proton at each O, or a hydride beside each metal atom, relaxed, undid that and relaxed again, and kept any form that was over 0.04 eV lower with no O–O or metal–metal bond. A wider search can still find lower ones. A sputtered or ALD film isn't made so, and its structure may differ.", "known_errors": "An initial-state shift can have the wrong sign beside a defect: in our first 450 or so defects, r²SCAN's hole added 0.4 to 1.0 eV at a hydroxyl, and took 0.3 to 1.0 eV from a metal with trapped electrons, 0.2 ± 0.1 from a hydride's metal and 0.1 ± 0.2 from an O beside a vacancy. Beside a charged defect that was alone, with no free carriers, the shifts would be roughly 0.2 eV higher for each positive charge and lower for each negative one, which can be 100% of them, and that isn't added. The few drawn atoms leave the zero of the shifts with a hole unsure by about 0.04 eV, or 8% of a shift of 0.5 eV. In five defects' cells, a cutoff of 600 eV or four k-points moved r²SCAN's shifts by at most 0.01 eV, or 2% of their mean size. Between gases, such shifts were within about 5% of those of PySCF with all electrons, though each metal had only two or three gases. No larger cell was tried, and no second code has repeated a film.", "lab_check": "Against hydroxyls' measured O 1s shifts in eight crystalline hydroxides and oxyhydroxides, r²SCAN's were 14% (0.16 eV) off on average, mostly too small, which passes our bar of 25%. LAK's and HSE06's were 12% off. In amorphous InGaZnO₄, ZnGa₂O₄ and ZnAl₂O₄, seven separations of O 1s from a metal's line, less the same in that metal's own oxide, were 92% (0.23 eV) off in r²SCAN, which misses that bar, though the sources themselves scatter by 0.1 to 0.3 eV. The shifts of metal–metal bonds in GaSe and InSe had the right sign and were 33% too small, but are too few for a test. No shift at a vacancy or a hydride was checked.", "series": "XPS shifts: single H atoms in oxygen vacancies in amorphous In–Ga–Zn oxide (In:Ga:Zn = 1:1:2)", "cell": {"name": "cell 8, site 133", "atoms_with_no_defect": "In18 Ga18 Zn36 O90", "side_Å": 12.73, "film's_density_g/cm³": 5.67}, "charge": "−1", "hydrogen_is": "H on metal", "metals_about_the_vacant_site_in_the_perfect_film": "In2Zn2", "atoms_within_4_Å_of_the_defect_or_described_below,_by_their_numbers_in_this_cell,_xyz_in_Å": "the vacant site: 0.55 0.03 -0.20; H 161: 0.00 0.00 0.00; Zn 65: -0.53 -1.56 -0.32; In 8: -0.76 1.59 -0.73; O 102: 0.69 -2.25 1.09; Zn 47: 1.43 -0.73 2.19; O 88: 1.23 2.69 -0.35; O 117: -0.57 0.80 -2.64; O 112: 1.41 1.34 2.33; O 73: -1.00 2.56 1.19; In 13: 0.92 -0.63 -3.13; O 93: -2.82 1.13 -0.42; O 155: -2.40 -1.84 -0.67; O 74: -0.21 -2.24 -2.20; O 80: 2.46 -2.00 -1.72; Ga 24: 0.83 2.81 1.45; O 78: 3.70 1.01 0.42; Zn 52: 3.13 2.19 -1.04; Zn 43: 2.21 -3.03 -0.01; Zn 45: -2.89 1.82 1.49; O 81: 0.17 -0.68 3.70; Zn 38: -3.80 -0.59 -0.29; Zn 42: -1.71 -1.00 3.32", "about_this_form": ["Its H is bonded as at charge +1, and metals nearby trap the two further electrons. Except in Ga-rich films with no In, such forms nearly always lie over their site's form at +1 in HSE06, even with the Fermi level at the conduction edge."], "atoms": [{"line": "O 1s of atom 102", "is": "the most changed O within 4 Å", "neighbours_(and_how_many_O_each_metal_has)": "Ga at 1.93 Å (4 O), Zn at 1.99 Å (3 O), Zn at 2.01 Å (4 O), Zn at 2.03 Å (4 O)", "from_the_defect_Å": 2.59, "in_the_perfect_film": "Ga at 1.88 Å (4 O), Zn at 1.97 Å (4 O), Zn at 1.99 Å (4 O), Zn at 2.13 Å (5 O)", "moved_from_there_Å": 0.14, "initial-state_shift_in_r²SCAN_eV": 0.88, "of_which_the_change_from_the_perfect_film_eV": 0.42, "shift_with_the_hole_eV": {"r²SCAN": 0.91, "LAK": 0.9, "HSE06": 0.93}}, {"line": "Zn 2p of atom 65", "is": "the nearest metal to an H on metal", "neighbours": "O at 1.93, 1.99 and 2.02 Å; H at 1.68 Å; nearest metal In at 3.09 Å", "from_the_defect_Å": 1.68, "in_the_perfect_film": "O at 1.90, 1.97, 1.97 and 2.04 Å; nearest metal Zn at 2.96 Å", "moved_from_there_Å": 0.12, "initial-state_shift_in_r²SCAN_eV": 0.94, "of_which_the_change_from_the_perfect_film_eV": 0.81, "shift_with_the_hole_eV": {"r²SCAN": 0.57, "LAK": 0.51, "HSE06": 0.56}}, {"line": "In 3d of atom 13", "is": "a metal with a share of the trapped electrons", "neighbours": "O at 2.12, 2.18 and 2.50 Å; nearest metal Zn at 2.68 Å", "from_the_defect_Å": 3.03, "in_the_perfect_film": "O at 2.13, 2.15, 2.20, 2.21, 2.29 and 2.39 Å; nearest metal Zn at 3.07 Å", "moved_from_there_Å": 1.03, "s_electrons_gained_in_r²SCAN": 0.32, "initial-state_shift_in_r²SCAN_eV": 0.64, "of_which_the_change_from_the_perfect_film_eV": 0.54, "shift_with_the_hole_eV": {"r²SCAN": 0.09, "LAK": 0.1, "HSE06": 0.09}}], "other_atoms_within_4_Å": {"columns": "the atom (and its neighbours), its distance from the defect in Å, its initial-state shift in r²SCAN, and the change in that from the perfect film, in eV", "rows": ["In 8 (5 O and 1 H, was 6 O) 1.91 0.46 0.30", "Zn 47 (4 O, was 5 O) 2.65 0.68 0.28", "O 88 (InGaZn2) 2.75 0.49 0.26", "O 117 (In2Ga) 2.80 0.15 0.36", "O 112 (InGaZn2) 2.98 0.42 0.12", "O 73 (InGaZn2) 2.99 0.21 0.03", "O 93 (InZn3) 3.07 0.15 -0.01", "O 155 (In2Zn2) 3.10 0.01 0.05", "O 74 (In2Zn2) 3.11 0.39 0.34", "O 80 (InGaZn2) 3.17 0.23 -0.24", "Ga 24 (4 O) 3.25 0.12 0.20", "O 78 (In2Zn) 3.36 -0.23 0.04", "Zn 52 (4 O) 3.47 -0.27 0.28", "Zn 43 (4 O) 3.48 -0.07 0.00", "Zn 45 (4 O) 3.72 0.45 0.04", "O 81 (Zn4) 3.77 0.29 0.02", "Zn 38 (4 O) 3.86 0.26 0.06", "Zn 42 (4 O) 3.87 0.19 0.01"]}, "initial-state_shifts_in_r²SCAN_of_the_cell's_89_O": {"mean_change_from_the_perfect_film_of_the_11_within_4_Å_eV": 0.13, "greatest_eV": {"here": 0.88, "at_the_same_sites_in_the_perfect_film": 0.78}, "number_over_+0.8_eV": {"here": 2, "at_the_same_sites_in_the_perfect_film": 0}}, "rough_addition_to_the_shifts_beside_the_defect_if_it_were_alone,_with_no_background_or_free_carriers,_as_a_point_charge_in_the_film's_calculated_static_permittivity_eV": -0.23, "mean_seconds_for_one_hole_on_16_vCPUs,_with_the_last_two_starting_from_r²SCAN's_orbitals": {"the start in PBEsol": 250, "r²SCAN": 408, "LAK": 512, "HSE06": 2667}, "run_times": ["r²SCAN ground state, with core levels and field gradients, in VASP, 2 runs (162 atoms): 448 to 724 s each on 16 vCPUs (AMD EPYC).", "single points with a core hole in r²SCAN, then LAK, then HSE06, in VASP, 3 runs (162 atoms): 3,463 to 4,221 s each on 16 vCPUs (AMD EPYC, Intel Xeon).", "LAK ground state, with core levels and field gradients, in VASP (162 atoms): 747 s on 16 vCPUs (Intel Xeon).", "HSE06 ground state, with core levels and field gradients, in VASP (162 atoms): 3,772 s on 16 vCPUs (Intel Xeon)."]}